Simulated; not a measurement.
{"formula": "V3Cr2Pd", "space_group": "P4/mmm", "property": "relaxed structure and formation energy", "method": {"name": "r²SCAN", "program": "dft", "known_error": "On magnetic metals in our tests, it missed measured formation enthalpies by 0.08 eV per atom and volumes by 2% on average. Its competing phases and elements may have used any of our builds. Put on one zero, their energies agreed within 0.13 meV per atom in nine of ten, but about one magnetic run in fifty ended in another state."}, "notes": ["A learned potential took the relaxation's first steps, and DFT finished it. No distortion of lower symmetry was looked for, except any that an order of spins or orbitals brings, so the crystal may be unstable against one.", "The hull is built from a list of measured and predicted phases of these elements, in the same method. Most of those were relaxed by a learned potential and then loosely by DFT, which in a few left the potential's cell as it was.", "In our tests the cohesive energies of 22 transition metals missed by 0.4 eV per atom on average, and a compound carries its elements' errors in proportion.", "The states at the Fermi level are averaged over about 0.1 eV.", "A label such as V1 counts that element's sites, in the structure's order.", "The formation energy is relative to bcc V, antiferromagnetic bcc Cr and fcc Pd (ferromagnetic in r²SCAN, unlike the real metal; the moments lower that metal by about 10 meV per Pd atom).", "Our list of phases has no other structure of this formula, so none was compared.", "r²SCAN puts the magnetic metals Cr, Fe and Co too low in energy beside many of their compounds, so one that has been made can seem unstable, most of all where that element is among its competing phases. In our tests, the formation energies of CoSb, Co₂P, Zr₂Co, HfCo₂, FeGe, FeSi and Cr₃Si lay about 0.1 to 0.2 eV per atom above measured ones, but those of Pt's alloys with Cr or Fe (CrPt₃, FePt, FePt₃ and Fe₃Pt) lay about as far below.", "r²SCAN can give a metal moments that are too large, or that the real one lacks, and can choose the wrong order."], "structure": {"cell": {"a": 2.977, "c": 9.059}, "sites": [["V", "1a", 0, 0, 0], ["V", "2g", 0, 0, 0.3153], ["Cr", "2h", 0.5, 0.5, 0.1629], ["Pd", "1d", 0.5, 0.5, 0.5]], "relaxed_in": "r²SCAN", "before_relaxation": {"source": "a calculated one from the Alexandria database", "space_group": "P4/mmm", "cell": {"a": 2.944, "c": 9.091}, "sites": [["V", "1a", 0, 0, 0], ["V", "2g", 0, 0, 0.3073], ["Cr", "2h", 0.5, 0.5, 0.163], ["Pd", "1d", 0.5, 0.5, 0.5]]}}, "values": {"formation_energy_eV_per_atom": -0.054, "energy_above_hull_meV_per_atom": 54, "cohesive_energy_eV_per_atom": 4.24, "band_gap_eV": 0.0, "states_at_fermi_level_per_eV_per_atom": 0.84, "unenhanced_sommerfeld_coefficient_mJ_per_K2_per_mol_of_atoms": 1.97, "density_g_per_cm3": 7.51, "volume_Å3_per_atom": 13.38, "magnetic_order": "ferrimagnetic", "kind_of_order_is_decided_in_this_method": true, "net_moment_μB_per_formula_unit": 1.05, "dimensions_of_bonding": 3, "is_polar": false, "nearest_neighbours_Å": {"V–Cr": 2.52, "V–Pd": 2.69}, "neighbours": {"V1": "8 Cr at 2.57 Å and 6 V (2 at 2.86 and 4 at 2.98 Å)", "V2": "4 Cr at 2.52 Å, 4 Pd at 2.69 Å and 6 V (1 at 2.86, 4 at 2.98 and 1 at 3.35 Å)", "Cr": "8 V (4 at 2.52 and 4 at 2.57 Å), 5 Cr (1 at 2.95 and 4 at 2.98 Å) and 1 Pd at 3.05 Å", "Pd": "8 V at 2.69 Å, 4 Pd at 2.98 Å and 2 Cr at 3.05 Å"}, "lowest_mixture_of_other_formulas": [{"formula": "V5Pd", "space_group": "C2/m", "share_of_atoms": 0.429, "formation_energy_eV_per_atom": -0.126, "structure_is_by_analogy": true}, {"formula": "Cr", "share_of_atoms": 0.333}, {"formula": "V3Pd2", "space_group": "I4/mmm", "share_of_atoms": 0.238, "formation_energy_eV_per_atom": -0.228, "structure_is_from": "OQMD"}], "energy_above_that_mixture_meV_per_atom": 54}, "run_times": {"relaxation_and_ground_state": ["The learned potential PET-OMat, first guess at the structure, which DFT may not use (6 atoms): 9 s on 4 vCPUs (AMD EPYC).", "r²SCAN single point, 14 runs (spin-polarised): from 20 s (6 atoms, 128 k-points) to 8.8 min (12 atoms, 392 k-points, light settings) on 4 vCPUs (AMD EPYC), summing to 30 min.", "r²SCAN single point, 12 runs (12 atoms, spin-polarised, light settings): from 32 s (294 k-points) to 55 s (300 k-points) on 16 vCPUs, summing to 8.7 min.", "r²SCAN relaxation (6 atoms, 486 k-points, 6 steps): 13 s on 4 vCPUs (AMD EPYC).", "r²SCAN relaxation, 4 runs (6 atoms, spin-polarised): from 8 s (486 k-points, 2 steps) to 14 s (432 k-points, 7 steps) on 16 vCPUs, summing to 43 s.", "r²SCAN single point, 29 runs: from 7 s (6 atoms, 600 k-points, light settings) to 55 s (12 atoms, 294 k-points, spin-polarised, light settings) on 4 vCPUs (AMD EPYC), summing to 9.4 min.", "r²SCAN single point with band energies (6 atoms, 1,152 k-points, bands at 247 k-points, spin-polarised): 11 s on 16 vCPUs (AMD EPYC).", "Together these used 5.2 vCPU-hours."]}}